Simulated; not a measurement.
{"formula": "C22H16Cd2N6O8", "space_group": "P-1", "property": "effective masses", "method": {"name": "r²SCAN+rVV10 without spin–orbit coupling or phonons, as the bare bands' conductivity masses, averaged over each edge's carriers at 300 K", "program": "The DFT code and BoltzTraP2 26.3.1"}, "notes": ["A carrier's mass is the harmonic mean over directions.", "The distance to the next band is the least at one k-point, among the states within 0.1 eV of the edge.", "A density-of-states mass gives the effective density of states at 300 K, and can lie under the conductivity mass where a band isn't parabolic.", "Values are capped at 50 mₑ. A heavier mass is only rough, and the interpolation's noise can make it far too light.", "Coordinates of k are in the reciprocal axes of the conventional cell.", "The remaining notes are on the crystal's structure and ground state.", "The gap in r²SCAN+rVV10 is typically 20 to 30% too narrow, by our tests."], "caution": "Some of these results are doubtful; see the notes after them.", "values": {"electron_mass_mₑ": 9.7, "electron_masses_by_direction_mₑ": {"at 7° from a": 5.3, "at 9° from the normal to the ac plane": 12, "at 7° from the normal to the ab plane": 28}, "electron_density_of_states_mass_mₑ": 7.4, "effective_density_of_conduction_states_at_300_K_per_cm3": 5e+20, "conduction_bottom_at": "zone-boundary point k = (0, 0.5, 0.5)", "distance_to_the_next_conduction_band_eV": 0.1, "hole_mass_mₑ": 7.7, "hole_masses_by_direction_mₑ": {"at 12° from a": 4.2, "at 13° from the normal to the ab plane": 6.8, "normal to the ac plane": "over 50"}, "hole_density_of_states_mass_mₑ": 7.6, "effective_density_of_valence_states_at_300_K_per_cm3": 5.2e+20, "valence_top_at": "zone-boundary point k = (0.5, 0, 0)", "distance_to_the_next_valence_band_eV": 0.75}, "structure": {"cell": {"a": 7.32, "b": 8.474, "c": 9.728, "alpha": 83.35, "beta": 68.65, "gamma": 84.14}, "sites": [["Cd", "2i", 0.2365, 0.0896, 0.0299], ["C", "2i", -0.0212, 0.6548, 0.5485], ["C", "2i", 0.1149, 0.6178, 0.3922], ["C", "2i", 0.0698, 0.3511, 0.8343], ["C", "2i", 0.0804, 0.4875, 0.7328], ["C", "2i", 0.1609, 0.9595, 0.7683], ["C", "2i", 0.3134, 0.0067, 0.495], ["C", "2i", 0.3277, 0.4319, 0.8856], ["C", "2i", 0.3282, 0.5693, 0.7938], ["C", "2i", 0.3379, 0.981, 0.6314], ["C", "2i", 0.4268, 0.0507, 0.2246], ["C", "2i", 0.4729, 0.026, 0.3637], ["O", "2i", -0.0048, 0.9869, 0.7552], ["O", "2i", 0.183, 0.9148, 0.8906], ["O", "2i", 0.3588, 0.1854, 0.1916], ["O", "2i", 0.4418, 0.93, 0.1536], ["N", "2i", -0.04, 0.5135, 0.6524], ["N", "2i", 0.1939, 0.3254, 0.9062], ["N", "2i", 0.2079, 0.5975, 0.7177], ["H", "2i", -0.0396, 0.2649, 0.8587], ["H", "2i", 0.1683, 0.3083, 0.4525], ["H", "2i", 0.1243, 0.724, 0.316], ["H", "2i", 0.0316, 0.7495, 0.5877], ["H", "2i", 0.1665, 0.0108, 0.4923], ["H", "2i", 0.2633, 0.5816, 0.3911], ["H", "2i", 0.4299, 0.405, 0.9435], ["H", "2i", 0.4301, 0.6591, 0.781]], "relaxed_in": "r²SCAN+rVV10", "starting_structure": "a measured one from the Crystallography Open Database"}, "ground_state": {"method": "r²SCAN+rVV10", "program": "dft", "energy_above_hull_meV_per_atom": 211, "magnetic_order": "none"}, "notes_on_the_results": {"notes": ["Holes, whose edge lies at the zone-boundary point k = (0.5, 0, 0): 4.21 mₑ at 12° from a, 6.77 at 13° from the normal to the ab plane and 270 normal to the ac plane, with a harmonic mean of 7.71. Their density-of-states mass, with all bands and valleys, is 7.55 mₑ. At the edge's own wavevector, the next band lies 0.96 eV lower. Among the states within 0.1 eV of the edge, that vertical distance falls to about 0.75 eV.", "The remaining notes are on the crystal's structure and ground state.", "The crystal's relaxation moved far from the starting structure."], "on_the_method": {"known_error": "We have no test on bands as narrow as its electrons' and holes', whose masses depend strongly on the functional, and whose real carriers often hop as small polarons."}}, "run_times": {"this_property": ["r²SCAN+rVV10 single point with band energies, 5 runs (54 atoms, 18 k-points): from 10 s (bands at 2 k-points) to 56 s (bands at 320 k-points) on 16 vCPUs (AMD EPYC), summing to 3.2 min.", "BoltzTraP2, band interpolation and Boltzmann transport (54 atoms, 4 bands, 311 irreducible k-points): 2 s on 4 vCPUs (Intel Xeon).", "Together these used 51 vCPU-minutes."]}}